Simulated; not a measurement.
{"formula": "RuAs2", "space_group": "Pnnm", "property": "relaxed structure and ground state", "method": {"name": "PBE", "program": "VASP 6.6.1", "in_general": "The crystal is relaxed with density functional theory in VASP, a plane-wave PAW code, using PBE, a GGA functional, with spin. DFT starts from a learned potential's guess (PET-MAD or PET-OMat) where that lies near the starting structure, and from the starting structure too where the guess goes far. A few collinear magnetic orders are tried wherever a moment survives, and the relaxation keeps the starting symmetry unless such an order lowers it. All this is at 0 K, for perfectly ordered crystals, without zero-point energy, spin–orbit coupling, a Hubbard U or long-range dispersion forces. VASP gives the energies, forces and stresses, and our own optimiser moves the atoms and the cell, with the stress corrected for the finite cutoff."}, "structure": {"cell": {"a": 5.487, "b": 6.241, "c": 3.011}, "sites": [["Ru", "2a", 0, 0, 0], ["As", "4g", 0.1709, 0.3655, 0]], "relaxed_in": "PBE", "starting_structure": "a measured one from the Crystallography Open Database", "before_relaxation": {"space_group": "Pnnm", "cell": {"a": 5.428, "b": 6.183, "c": 2.968}, "sites": [["Ru", "2a", 0, 0, 0], ["As", "4g", 0.17, 0.3666, 0]]}}, "values": {"volume_Å3_per_atom": 17.18, "density_g_per_cm3": 8.08, "formation_energy_eV_per_atom": -0.38, "band_gap_eV": 0.45, "least_direct_gap_eV": 0.78, "magnetic_order": "none"}, "measured": ["Measured at an unlisted temperature: a = 5.428 Å, b = 6.183 Å and c = 2.968 Å (Acta Chemica Scandinavica A 31, 253, 1977; COD 9009914). The relaxed volume is 3.5% larger. In the measured cell, the relaxed fractional coordinates put every atom within 0.01 Å of its measured place."], "notes_on_the_results": {"notes": ["Relaxed RuAs₂: space group Pnnm, 6 atoms in the primitive cell, 17.18 Å³ per atom, 8.08 g/cm³", "Neighbours: Ru has 6 As (2 at 2.47 and 4 at 2.50 Å) and 2 Ru at 3.01 Å [RuAs₆ octahedron, angles 74 to 106°]. As has 3 Ru (1 at 2.47 and 2 at 2.50 Å) and 1 As at 2.52 Å.", "Formation energy: −0.380 eV per atom, from hcp Ru (space group P6_3/mmc) and grey As (space group R-3m).", "Magnetism: no moments survive from a start with parallel spins.", "Band gap (PBE): 0.45 eV, indirect, from a point near k = (0.5, 0.5, 0.16) to a point near k = (0, 0, 0.25). The least direct gap is 0.78 eV, at a point near k = (0, 0.25, 0.26). Here k is in the reciprocal axes of the conventional cell."]}, "run_times": {"this_calculation": ["VASP, PBE single point, 3 runs (6 atoms): from 16 s (54 k-points, spin-polarised, light settings) to 33 s (256 k-points) on 16 vCPUs, summing to 78 s.", "The learned potential PET-OMat, finite-difference Hessian to precondition DFT's relaxation (6 atoms): 8 s on 4 vCPUs (Intel Xeon).", "VASP, PBE relaxation (6 atoms, 108 k-points, 3 steps): 34 s on 16 vCPUs (AMD EPYC).", "VASP, PBE single point with band energies (6 atoms, 200 k-points, bands at 293 k-points): 2.5 min on 16 vCPUs (AMD EPYC).", "Together these used 71 vCPU-minutes."]}}